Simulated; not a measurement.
{"material": "amorphous SiO₂/largely crystalline HfO₂ with an oxide layer of 75% Sr and 25% Ta", "family": "dipole layers between amorphous silica and largely crystalline hafnia", "design": {"dopant": "Sr", "codopant": "Ta", "share": 25}, "added_cations_1e14_per_cm2": {"Sr": 5.44, "Ta": 1.81}, "method": "Learned potentials made this structure. NEP89 quenched the two films, and PET-MAD relaxed them, and then, with every mass set to 25 u, melted the middle of the stack at 5000 K, held it at 3200 K for 4.5 ps, cooled it to 1400 K in 9 ps and then to 100 K, and relaxed it. r²SCAN at 500 eV (PAW, Γ point, dipole correction) then relaxed it for up to 12 steps, towards 0.12 eV/Å. Atoms tagged 0 stayed where the potentials put them, and those tagged 2 moved as one body. The undoped stacks' and crystalline oxides' values were calculated beforehand in the DFT code, with the same PAW files. A threshold shift is the vacuum step of a blank, which is the same stack with a layer of HfO₂, less this stack's.", "check_against_measurements": "This method missed its check: for six elements, differences between mean shifts were 0.32 V off, where 0.25 was allowed and predicting no change gives 0.44. That supports a large change's direction, and not its size. The other quantities are unchecked. Measured with Sr alone, in other stacks: the most negative of five caps of unknown dose (Kirsch et al., Applied Physics Letters, 2008), whose shifts were 0.25 to 0.6 V in size (Sivasubramani et al., VLSI Symposium 2007).", "limits": "There is no silicon channel, gate metal or fixed charge, and the layer was put at the interface by hand. The potentials have no explicit long-range electrostatics. PET-MAD's energies favour large dipoles more than r²SCAN's do, so it probably exaggerates differences between layers. The slab's free faces can set its gap. The melt's height is fixed by an assumed volume for each oxide, which the added thickness mostly repeats.", "note": "This is one small glass. Its step scatters from glass to glass by 0.6 to 1.2 V, depending on the layer, so only the mean of many is a prediction. A state's shares are as the DFT code divides it among the atoms, and another division would give other shares.", "zero_of_the_shifts": "The blank only adds HfO₂ to HfO₂, which should shift nothing, yet its vacuum step lies 0.26 ± 0.05 V from that of the stack with no layer, for an unknown cause. So the zero of these shifts is unsure by about that much, and those from the blank were mostly more negative than the measured ones.", "threshold_shift_of_all_cells_V": {"mean": -0.908, "standard_error": 0.078, "cells": 128, "mean_from_the_stack_with_no_layer": -0.643}, "r2SCAN": {"vacuum_step_hafnia_less_silica_eV": -0.479, "slab_gap_eV": 3.951, "highest_filled_state_shares": {"O": 0.94, "Si": 0.02, "Hf": 0.01, "Ta": 0.0, "Sr": 0.02}, "lowest_empty_state_shares": {"O": 0.41, "Si": 0.0, "Hf": 0.51, "Ta": 0.07, "Sr": 0.0}, "threshold_shift_V": -0.751, "largest_force_left_eV_per_angstrom": 0.118, "dopants": {"Sr": {"effective_coordination_number": 4.38, "oxygen_bond_angstrom": 2.49, "share_of_its_oxygens_on_Si": 0.33, "share_of_its_oxygens_on_Hf": 0.57}, "Ta": {"effective_coordination_number": 4.76, "oxygen_bond_angstrom": 1.931, "share_of_its_oxygens_on_Si": 0.09, "share_of_its_oxygens_on_Hf": 0.73}}, "Si_O_Si_bridges": 44, "oxygens_on_one_Si": 8, "O_O_bonds": 0}, "structure_from_the_learned_potentials": {"cell_angstrom": [10.5, 10.5, 29.0], "elements": "O Si O O Si Si O O O O O Si O Si O Si O O Si O O O O Si Si O Si O Si O Si O O O Si Si O O Si O O O Si O Si O Si Si Si O O O Si Si O O O Si O O O O O O O Si O O O O O O O O O Hf Hf O O O O O O O O Hf O O O O O O O Hf O O O O O O Hf Hf O O O O Hf O Hf Hf O O O Hf Hf O O O O Hf O O O Hf O Hf O O O Hf Hf Hf O Hf O Hf O Hf Hf Hf Hf O O Hf Ta O O Sr O Ta O Sr Sr Sr O Sr O O Sr O O O O", "tags": "1000001100100110001011011011110010101011100100010011000011100010000010102122111222221221122212122111122111111221111212211121222222222211112211111111111111111111111", "positions_angstrom": [[8.268, 9.588, 9.495], [5.124, 1.172, 6.106], [5.323, 3.706, 8.444], [8.865, 1.651, 5.809], [7.66, 2.62, 6.328], [10.136, 1.412, 6.779], [7.096, 4.0, 15.16], [3.921, 0.484, 10.078], [8.237, 4.099, 6.076], [4.528, 6.225, 8.45], [10.291, 9.313, 11.721], [8.641, 9.618, 7.936], [7.549, 8.554, 5.085], [2.972, 1.614, 12.819], [10.306, 4.517, 13.994], [0.167, 6.698, 8.47], [8.772, 8.165, 7.234], [3.753, 8.69, 8.911], [2.955, 10.022, 9.251], [9.89, 0.076, 7.658], [9.091, 3.365, 10.179], [2.78, 3.103, 12.177], [0.75, 8.021, 7.674], [9.684, 7.848, 11.386], [0.764, 10.493, 11.099], [2.434, 0.303, 7.97], [7.134, 8.903, 10.427], [8.029, 7.966, 11.383], [2.228, 4.074, 10.903], [3.463, 4.317, 9.87], [5.025, 7.752, 8.495], [9.002, 6.321, 5.266], [6.079, 1.862, 10.207], [10.246, 2.674, 7.808], [7.109, 5.218, 14.108], [6.013, 2.256, 8.641], [8.391, 6.208, 14.652], [3.163, 4.462, 7.047], [10.305, 2.594, 9.544], [1.786, 5.419, 11.561], [6.179, 9.954, 11.175], [3.552, 1.296, 5.726], [1.809, 5.321, 6.745], [1.718, 0.693, 12.228], [9.44, 5.14, 6.294], [1.423, 5.681, 8.298], [2.34, 0.419, 6.36], [9.92, 6.065, 13.978], [8.935, 7.883, 5.626], [7.305, 10.165, 7.212], [1.703, 9.597, 10.141], [7.387, 4.67, 12.644], [4.047, 4.688, 8.439], [1.264, 8.144, 6.125], [5.156, 1.198, 7.744], [0.493, 4.634, 6.024], [6.224, 7.84, 9.588], [5.193, 0.746, 11.011], [10.398, 1.063, 10.246], [9.471, 5.82, 7.772], [0.996, 1.225, 5.954], [10.416, 8.448, 5.221], [9.839, 6.669, 12.434], [2.024, 6.709, 5.878], [6.22, 2.295, 5.616], [6.49, 9.203, 6.163], [7.465, 2.416, 7.932], [5.609, 8.139, 7.019], [10.09, 7.175, 9.916], [2.268, 9.375, 5.838], [1.24, 3.196, 9.968], [5.518, 10.246, 5.429], [4.376, 5.074, 23.865], [5.793, 4.841, 20.325], [6.86, 10.323, 22.098], [8.335, 3.324, 23.485], [9.712, 6.914, 19.615], [2.976, 8.999, 19.606], [5.722, 8.764, 20.265], [1.61, 3.32, 22.099], [4.378, 8.572, 23.862], [6.857, 3.325, 22.102], [9.582, 3.332, 21.897], [4.378, 1.573, 23.862], [8.291, 1.731, 16.056], [5.745, 5.074, 22.392], [4.335, 10.326, 21.905], [5.778, 6.195, 14.265], [8.088, 1.627, 20.455], [1.61, 6.82, 22.101], [1.936, 1.568, 23.912], [9.63, 1.576, 23.851], [0.337, 1.711, 15.463], [0.497, 5.071, 22.384], [4.883, 10.392, 17.878], [7.19, 8.575, 23.913], [1.935, 5.068, 23.914], [6.718, 6.898, 17.624], [8.129, 8.202, 19.703], [2.527, 4.02, 15.617], [8.022, 8.529, 17.116], [0.5, 8.57, 22.382], [4.332, 6.826, 21.907], [8.142, 5.589, 19.7], [9.964, 10.472, 18.867], [9.45, 3.452, 18.841], [4.597, 3.13, 19.543], [4.751, 5.461, 16.741], [6.354, 6.801, 19.587], [0.5, 1.57, 22.381], [7.191, 1.573, 23.912], [3.112, 1.148, 19.667], [0.688, 1.641, 20.328], [8.308, 10.308, 19.925], [9.714, 0.737, 16.861], [1.936, 8.572, 23.913], [2.928, 4.431, 19.557], [6.859, 6.823, 22.103], [1.613, 10.321, 22.096], [0.835, 3.473, 19.533], [3.964, 2.879, 17.644], [4.524, 1.141, 12.416], [9.628, 5.076, 23.858], [7.794, 3.513, 19.978], [9.63, 8.572, 23.853], [8.336, 6.822, 23.486], [4.33, 3.329, 21.907], [9.583, 6.825, 21.897], [7.188, 5.073, 23.915], [3.081, 3.32, 23.491], [8.336, 10.322, 23.483], [5.747, 1.573, 22.391], [9.586, 10.324, 21.897], [3.082, 10.32, 23.488], [1.538, 0.358, 17.428], [3.029, 4.773, 17.377], [7.636, 10.284, 18.012], [2.664, 6.878, 19.818], [3.082, 6.82, 23.491], [5.748, 8.574, 22.39], [1.444, 10.454, 19.419], [1.94, 6.472, 18.044], [9.54, 7.122, 17.652], [2.105, 2.09, 16.152], [4.532, 10.276, 19.615], [1.331, 3.323, 17.685], [0.58, 6.899, 14.698], [7.884, 5.236, 10.492], [5.515, 1.415, 20.282], [5.306, 7.075, 15.891], [0.544, 5.378, 20.268], [6.028, 1.732, 16.597], [8.961, 2.656, 13.875], [8.458, 4.81, 16.962], [6.559, 8.561, 15.778], [1.278, 8.254, 16.402], [3.637, 7.688, 15.553], [4.414, 6.738, 19.108], [2.432, 5.518, 13.782], [6.501, 3.204, 18.54], [0.612, 8.384, 20.201], [3.001, 1.523, 14.426], [9.534, 9.448, 16.118]]}, "structure_after_r2SCAN": {"cell_angstrom": [10.5, 10.5, 29.0], "elements": "O Si O O Si Si O O O O O Si O Si O Si O O Si O O O O Si Si O Si O Si O Si O O O Si Si O O Si O O O Si O Si O Si Si Si O O O Si Si O O O Si O O O O O O O Si O O O O O O O O O Hf Hf O O O O O O O O Hf O O O O O O O Hf O O O O O O Hf Hf O O O O Hf O Hf Hf O O O Hf Hf O O O O Hf O O O Hf O Hf O O O Hf Hf Hf O Hf O Hf O Hf Hf Hf Hf O O Hf Ta O O Sr O Ta O Sr Sr Sr O Sr O O Sr O O O O", "tags": "1000001100100110001011011011110010101011100100010011000011100010000010102122111222221221122212122111122111111221111212211121222222222211112211111111111111111111111", "positions_angstrom": [[8.244, 9.63, 9.491], [5.124, 1.172, 6.106], [5.323, 3.706, 8.444], [8.865, 1.651, 5.809], [7.66, 2.62, 6.328], [10.136, 1.412, 6.779], [6.468, 4.399, 14.703], [3.869, 0.49, 10.095], [8.237, 4.099, 6.076], [4.528, 6.225, 8.45], [10.315, 9.266, 11.731], [8.641, 9.618, 7.936], [7.549, 8.554, 5.085], [2.919, 1.662, 12.789], [9.554, 4.693, 14.204], [0.167, 6.698, 8.47], [8.772, 8.165, 7.234], [3.753, 8.69, 8.911], [2.936, 10.01, 9.253], [9.89, 0.076, 7.658], [9.045, 3.323, 10.211], [2.712, 3.092, 12.07], [0.75, 8.021, 7.674], [9.634, 7.847, 11.346], [0.761, 10.47, 11.102], [2.434, 0.303, 7.97], [7.104, 8.948, 10.427], [8.002, 8.042, 11.389], [2.18, 4.084, 10.857], [3.437, 4.322, 9.85], [5.025, 7.752, 8.495], [9.002, 6.321, 5.266], [6.048, 1.851, 10.204], [10.246, 2.674, 7.808], [6.6, 5.627, 13.678], [6.013, 2.256, 8.641], [7.879, 6.628, 14.222], [3.163, 4.462, 7.047], [10.274, 2.579, 9.554], [1.682, 5.439, 11.45], [6.132, 9.979, 11.181], [3.552, 1.296, 5.726], [1.809, 5.321, 6.745], [1.752, 0.634, 12.208], [9.44, 5.14, 6.294], [1.423, 5.681, 8.298], [2.34, 0.419, 6.36], [9.47, 6.245, 13.864], [8.935, 7.883, 5.626], [7.305, 10.165, 7.212], [1.667, 9.569, 10.109], [6.942, 5.056, 12.225], [4.047, 4.688, 8.439], [1.264, 8.144, 6.125], [5.156, 1.198, 7.744], [0.493, 4.634, 6.024], [6.235, 7.874, 9.562], [5.136, 0.762, 11.023], [10.397, 1.05, 10.257], [9.471, 5.82, 7.772], [0.996, 1.225, 5.954], [10.416, 8.448, 5.221], [9.737, 6.54, 12.246], [2.024, 6.709, 5.878], [6.22, 2.295, 5.616], [6.49, 9.203, 6.163], [7.465, 2.416, 7.932], [5.609, 8.139, 7.019], [10.028, 7.23, 9.852], [2.268, 9.375, 5.838], [1.201, 3.215, 9.906], [5.518, 10.246, 5.429], [3.59, 5.443, 23.4], [5.03, 5.206, 19.858], [6.074, 10.692, 21.633], [7.549, 3.692, 23.02], [8.953, 7.253, 19.136], [2.226, 9.333, 19.144], [4.983, 9.141, 19.792], [0.825, 3.689, 21.634], [3.592, 8.941, 23.397], [6.072, 3.693, 21.637], [8.797, 3.7, 21.432], [3.593, 1.942, 23.397], [7.833, 2.296, 15.775], [4.96, 5.443, 21.927], [3.55, 10.694, 21.44], [5.266, 6.628, 13.764], [7.347, 2.003, 20.019], [0.825, 7.188, 21.636], [1.15, 1.937, 23.447], [8.844, 1.944, 23.386], [-0.133, 1.849, 14.93], [-0.289, 5.439, 21.919], [4.117, 10.783, 17.41], [6.404, 8.943, 23.448], [1.149, 5.436, 23.449], [5.877, 7.386, 17.124], [7.397, 8.584, 19.14], [1.841, 4.31, 15.154], [7.378, 8.889, 16.686], [-0.286, 8.938, 21.917], [3.546, 7.194, 21.442], [7.371, 5.981, 19.274], [9.205, 10.812, 18.437], [8.763, 3.853, 18.485], [3.89, 3.499, 19.092], [3.822, 6.016, 16.055], [5.597, 7.178, 19.091], [-0.285, 1.938, 21.916], [6.405, 1.941, 23.447], [2.342, 1.491, 19.242], [-0.082, 2.011, 19.878], [7.482, 10.701, 19.425], [9.18, 1.072, 16.428], [1.15, 8.94, 23.448], [2.192, 4.784, 19.083], [6.074, 7.192, 21.638], [0.827, 10.689, 21.631], [0.161, 3.832, 19.105], [3.257, 3.268, 17.188], [4.5, 1.204, 12.432], [8.843, 5.444, 23.393], [7.071, 3.893, 19.532], [8.845, 8.94, 23.388], [7.55, 7.19, 23.021], [3.545, 3.697, 21.442], [8.797, 7.193, 21.432], [6.403, 5.442, 23.45], [2.295, 3.688, 23.026], [7.551, 10.69, 23.018], [4.962, 1.941, 21.926], [8.8, 10.692, 21.432], [2.297, 10.688, 23.023], [0.82, 0.723, 17.084], [2.289, 5.148, 16.91], [6.889, 10.678, 17.506], [1.907, 7.221, 19.384], [2.297, 7.188, 23.026], [4.963, 8.942, 21.925], [0.657, 10.783, 19.07], [1.213, 6.842, 17.59], [8.817, 7.421, 17.185], [1.537, 2.413, 15.783], [3.754, 10.637, 19.142], [0.579, 3.662, 17.223], [0.154, 7.088, 14.526], [7.904, 5.324, 10.217], [4.765, 1.759, 19.822], [4.729, 7.588, 15.35], [-0.173, 5.751, 19.804], [5.412, 2.077, 16.143], [8.369, 2.905, 13.451], [8.17, 4.852, 16.358], [6.04, 9.0, 15.221], [0.783, 8.722, 15.998], [3.135, 8.329, 14.9], [3.657, 7.064, 18.658], [2.277, 6.078, 13.586], [5.768, 3.532, 18.112], [-0.145, 8.738, 19.752], [2.87, 1.713, 14.39], [8.91, 9.801, 15.694]]}, "run_times": ["melt and quench of 2 cells with the learned potential PET-MAD, 64 runs (163 atoms): 2,571 to 5,003 s each on 4 vCPUs (AMD EPYC, Intel Xeon).", "r²SCAN relaxation, 128 runs (163 atoms): 130 to 856 s each on 16 vCPUs (AMD EPYC, Intel Xeon).", "HSE06 single point, 4 runs (163 atoms): 419 to 709 s each on 16 vCPUs (AMD EPYC, Intel Xeon)."]}